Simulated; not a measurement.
{"formula": "CuN3", "space_group": "I4_1/amd", "property": "the gap in a hybrid whose share of exact exchange follows the crystal's screening", "method": {"name": "a dielectric-dependent hybrid, starting from the crystal as relaxed in r²SCAN", "program": "dft", "run_in": "DD-r²SCANH with spin–orbit coupling", "in_general": "DD-r²SCANH is r²SCAN with a share 1/ε∞ of exact exchange at every range. Elements beyond Ni bring spin–orbit coupling, except beside some lanthanides. Zero-point motion, narrowing wide gaps by up to 1 eV, is omitted. Allowing for both, over 39 solids (Riemelmoser et al., 2026, Nat. Commun. 17, 8323) its mean error was 0.1 eV for gaps under 4.5 eV and 0.4 above. HSE06 rivals it only below 2 eV. The DFT code gives the permittivity and the levels, and our own scripts find the band edges among them.", "caveats": ["This hybrid has no fitted number, but its authors chose r²SCAN as its base by agreement with measured band gaps, and this crystal may have been among those compared."]}, "notes": ["The DFT code calculated the crystal as relaxed in r²SCAN, with no atom moved, in the dielectric-dependent hybrid DD-r²SCANH, which here is r²SCAN with 18.3% exact exchange at every range."], "caution": "Some of these results are doubtful; see the notes after them.", "structure": {"origin_choice": 2, "cell": {"a": 8.355, "c": 5.779}, "sites": [["Cu", "8c", 0, 0, 0], ["N", "8d", 0, 0, 0.5], ["N", "16h", 0, 0.0562, 0.6864]], "relaxed_in": "r²SCAN", "starting_structure": "a measured one from the Crystallography Open Database"}, "values": {"band_gap_by_DD-r²SCANH_in_eV": 2.68, "excess_of_the_least_direct_gap_over_the_band_gap_by_DD-r²SCANH_in_eV": 0, "electronic_permittivity_by_r²SCAN": 5.46}, "notes_on_the_results": {"notes": ["That share is the inverse of the electronic permittivity, which by perturbation theory in r²SCAN is 5.46, the mean of the principal values 3.87, 3.87 and 8.63. One share is a rough description of screening that differs so much by direction.", "Band gap in DD-r²SCANH, with spin–orbit coupling: 2.68 eV, direct, at Γ. Without the coupling the band gap is 2.69 eV."]}, "run_times": {"this_calculation": ["r²SCAN DFPT permittivity and Born charges with their ground state (16 atoms, 108 k-points, 576-point k-mesh for the field's response in a reduced basis): 3.3 min on 16 vCPUs (AMD EPYC).", "r²SCAN-based global hybrid single point with band energies (16 atoms, 5×5×5 k-mesh, bands at 3 k-points): 69 s on 16 vCPUs (AMD EPYC).", "r²SCAN+SOC single point with band energies (16 atoms, 32 k-points, with a search for the band edges over many further k-points): 41 s on 16 vCPUs (AMD EPYC).", "r²SCAN-based global hybrid+SOC single point (16 atoms, 5×5×5 k-mesh): 8.8 min on 16 vCPUs (AMD EPYC).", "Together these used 3.7 vCPU-hours."]}}